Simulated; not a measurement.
{"material": "amorphous Sc₀.₅Ti₀.₅O₁.₀₇N₀.₄₆ on In₂AsP", "family": "amorphous insulators on silicon, germanium and other cubic channels", "design": {"channel": "In2AsP", "host": "Ti", "guest": "Sc", "share": 0.5, "nitrogen": 0.3}, "what": "one periodic stack of amorphous Sc₀.₅Ti₀.₅O₁.₀₇N₀.₄₆ and In₂AsP(001), with two interfaces", "formula": "In48Sc31Ti31As20N31O74P20", "method": "A stack is periodic, with two abrupt interfaces on In₂AsP(001), and has no native oxide, interlayer, hydrogen or fixed charge. Both of the channel's faces end in In. The insulator has just enough extra anions to take the electrons of the faces' cut bonds. The channel is an unstrained, ordered cell of eight atoms, and not a random alloy. The insulator was melted and quenched between the faces by the learned potential PET-MAD, with every mass set to 25 u, under restraints that keep the channel whole, its back bonds free of anions, the anions apart and the film unpolarised. Then r²SCAN relaxed it for up to about eight steps at one k-point, with the channel's inner planes held, and lined up the two sides by the potentials at their atoms. The insulator's edges are medians over 6 cells of the glass alone, which PET-MAD quenched and r²SCAN relaxed. They are from PBE0 with 1/ε∞ of exact exchange, in one snapshot of PET-MAD's zero-point and 300 K vibrations. The channel's edges are HSE06's at r²SCAN's lattice, with the valence edge raised as spin–orbit coupling raises r²SCAN's. The code is our DFT code, but for the channel's lattice and spin–orbit shift and the glass's ε∞, which are VASP's.", "check_against_measurements": {"summary": "This method failed its check, against internal photoemission from one group on 12 channels and photoemission from seven groups on silicon. Between channels, a change in the insulator's conduction edge over the channel's valence edge was 0.68 eV off (root mean square), where 0.5 was allowed and predicting no change gives 0.70. A change of insulator was 0.69 eV off for electrons, against 0.64, and 0.87 for holes, against 0.92. Without silica, both were about twice as far off as predicting no change. Against internal photoemission, the conduction edges of insulators other than silica lay 0.5 eV too low on silicon, on average, and 0.5 eV too high on germanium. Barriers for holes were 0.7 eV too high on average, and Al₂O₃'s and HfO₂'s on silicon 0.9 to 2.3 eV too high. Nine of the alloy channels weren't compared, SiGe among them. The channel's gap, which the barrier for electrons subtracts, is unchecked, as are the density, the permittivity and the bonds.", "properties": {}}, "caveats": ["The potential feels no long-range field, and it sets where the ions near the interface end up, and so the interface's dipole. Melting eight pairs again in r²SCAN moved their mean barriers by up to 0.7 eV, and the standard errors leave that out.", "A stack has a gap if r²SCAN gives it over 0.3 eV at its one k-point. The others are averaged in, and the mean is unsound if they are the majority.", "By our own rule, a cell is partly crystallised if its cations' strongest Bragg peak is over half a perfect crystal's. Glassy ones have 0.15 to 0.4 of it, and some lie between.", "The hybrid's gaps of these glasses can miss those of real films by about 2 eV either way. Silica's is 9.9 eV against a measured 8.9 (Afanas'ev and Stesmans, 2000)."], "this_stack": {"electron_barrier_ev": 1.354, "hole_barrier_ev": 1.594, "r2scan_gap_at_one_k_point_ev": 1.439}, "mean_of_all_stacks": {"electron_barrier_ev": 1.579, "hole_barrier_ev": 1.369, "percent_with_a_gap": 90.0}, "partly_crystallised": false, "strongest_bragg_peak_of_the_cations": 0.245, "mean_atom_of_the_channel_faces": {"bonds_to_insulator_anions": 2.188, "bonds_to_insulator_cations": 0.312, "bonds_along_the_face": 0.0, "share_with_under_four_bonds": 0.0}, "largest_force_left_ev_angstrom": 0.217, "quench_ps": 13.8, "structure_from_learned_potential": {"lattice_angstrom": [[12.012, 0.0, 0.0], [0.0, 12.012, 0.0], [0.0, 0.0, 31.604]], "sites_fractional": [["In", 0.9932, 0.9953, 0.472], ["In", 0.2331, 0.24, 0.468], ["In", 0.0242, 0.5138, 0.484], ["In", 0.2306, 0.7535, 0.4679], ["In", 0.4658, 0.9676, 0.4771], ["In", 0.775, 0.3118, 0.4852], ["In", 0.5358, 0.5511, 0.4778], ["In", 0.7943, 0.7772, 0.4706], ["P", 0.1241, 0.3845, 0.4284], ["As", 0.3841, 0.126, 0.428], ["P", 0.1218, 0.8863, 0.4217], ["As", 0.3801, 0.6326, 0.4284], ["P", 0.6326, 0.3958, 0.4322], ["As", 0.8661, 0.1466, 0.4349], ["P", 0.6287, 0.8819, 0.4323], ["As", 0.8924, 0.6222, 0.4274], ["In", 0.0025, 0.2513, 0.3818], ["In", 0.2508, 0.0064, 0.3782], ["In", 0.0071, 0.7516, 0.3781], ["In", 0.2509, 0.5025, 0.3804], ["In", 0.5148, 0.26, 0.382], ["In", 0.7469, 0.0114, 0.3833], ["In", 0.5117, 0.7569, 0.3806], ["In", 0.7524, 0.5085, 0.3801], ["P", 0.125, 0.125, 0.3326], ["As", 0.375, 0.375, 0.3326], ["P", 0.125, 0.625, 0.3326], ["As", 0.375, 0.875, 0.3326], ["P", 0.625, 0.125, 0.3326], ["As", 0.875, 0.375, 0.3326], ["P", 0.625, 0.625, 0.3326], ["As", 0.875, 0.875, 0.3326], ["In", 0.004, 0.0, 0.2851], ["In", 0.246, 0.25, 0.2851], ["In", 0.004, 0.5, 0.2851], ["In", 0.246, 0.75, 0.2851], ["In", 0.504, 0.0, 0.2851], ["In", 0.746, 0.25, 0.2851], ["In", 0.504, 0.5, 0.2851], ["In", 0.746, 0.75, 0.2851], ["P", 0.125, 0.375, 0.2375], ["As", 0.375, 0.125, 0.2375], ["P", 0.125, 0.875, 0.2375], ["As", 0.375, 0.625, 0.2375], ["P", 0.625, 0.375, 0.2375], ["As", 0.875, 0.125, 0.2375], ["P", 0.625, 0.875, 0.2375], ["As", 0.875, 0.625, 0.2375], ["In", 0.004, 0.25, 0.19], ["In", 0.246, 0.0, 0.19], ["In", 0.004, 0.75, 0.19], ["In", 0.246, 0.5, 0.19], ["In", 0.504, 0.25, 0.19], ["In", 0.746, 0.0, 0.19], ["In", 0.504, 0.75, 0.19], ["In", 0.746, 0.5, 0.19], ["P", 0.125, 0.125, 0.1425], ["As", 0.375, 0.375, 0.1425], ["P", 0.125, 0.625, 0.1425], ["As", 0.375, 0.875, 0.1425], ["P", 0.625, 0.125, 0.1425], ["As", 0.875, 0.375, 0.1425], ["P", 0.625, 0.625, 0.1425], ["As", 0.875, 0.875, 0.1425], ["In", 0.001, 0.0068, 0.0946], ["In", 0.2395, 0.2569, 0.0912], ["In", 0.0106, 0.4916, 0.0944], ["In", 0.2531, 0.7443, 0.0951], ["In", 0.4996, 0.0042, 0.0951], ["In", 0.7434, 0.253, 0.0943], ["In", 0.5044, 0.4992, 0.0934], ["In", 0.7461, 0.7503, 0.0959], ["P", 0.1241, 0.3805, 0.0379], ["As", 0.359, 0.1159, 0.0434], ["P", 0.1189, 0.8687, 0.0513], ["As", 0.3834, 0.6296, 0.0424], ["P", 0.6205, 0.3716, 0.0462], ["As", 0.8877, 0.1445, 0.0443], ["P", 0.6384, 0.8918, 0.0507], ["As", 0.873, 0.6154, 0.0523], ["In", 0.988, 0.2648, 0.9824], ["In", 0.2529, 0.9523, 0.0003], ["In", 0.9932, 0.7471, 0.0056], ["In", 0.2156, 0.5482, 0.9951], ["In", 0.5055, 0.2255, 0.0003], ["In", 0.7593, 0.0193, 0.9996], ["In", 0.517, 0.7771, 0.002], ["In", 0.7665, 0.4866, 0.9991], ["N", 0.5696, 0.625, 0.8499], ["O", 0.7871, 0.7745, 0.8764], ["Ti", 0.769, 0.2917, 0.6626], ["Sc", 0.1913, 0.3529, 0.5758], ["O", 0.3658, 0.8118, 0.719], ["Sc", 0.0456, 0.8006, 0.5536], ["O", 0.9327, 0.6473, 0.8001], ["O", 0.7363, 0.5133, 0.5754], ["O", 0.7145, 0.2296, 0.8812], ["Sc", 0.9092, 0.4648, 0.7064], ["Ti", 0.1915, 0.6093, 0.5519], ["O", 0.1435, 0.1504, 0.7138], ["O", 0.8028, 0.5988, 0.7296], ["Sc", 0.7165, 0.1196, 0.832], ["N", 0.6504, 0.9213, 0.639], ["Sc", 0.879, 0.689, 0.624], ["O", 0.2886, 0.476, 0.9411], ["N", 0.6338, 0.1439, 0.9638], ["O", 0.7508, 0.3895, 0.7092], ["O", 0.4896, 0.6244, 0.6187], ["N", 0.9062, 0.8769, 0.5097], ["Ti", 0.6247, 0.987, 0.7562], ["O", 0.3433, 0.8589, 0.5003], ["N", 0.5555, 0.5696, 0.7402], ["Ti", 0.1849, 0.6194, 0.7217], ["O", 0.7079, 0.8709, 0.7303], ["N", 0.0158, 0.0886, 0.6472], ["N", 0.6655, 0.2929, 0.5388], ["O", 0.9566, 0.9849, 0.7171], ["Sc", 0.283, 0.8283, 0.664], ["Ti", 0.4134, 0.6788, 0.8594], ["N", 0.3703, 0.5141, 0.862], ["O", 0.1327, 0.9465, 0.5424], ["O", 0.2418, 0.9366, 0.7687], ["O", 0.3171, 0.2283, 0.6341], ["Sc", 0.457, 0.9966, 0.8391], ["Sc", 0.8831, 0.4331, 0.5804], ["N", 0.443, 0.3746, 0.5855], ["O", 0.8664, 0.8527, 0.986], ["O", 0.8786, 0.0733, 0.8479], ["Ti", 0.3046, 0.5218, 0.8023], ["O", 0.8177, 0.7191, 0.5625], ["N", 0.3471, 0.1245, 0.7645], ["Sc", 0.9456, 0.4809, 0.9102], ["N", 0.1608, 0.5113, 0.8196], ["O", 0.1034, 0.2465, 0.8142], ["Ti", 0.7027, 0.1905, 0.5812], ["O", 0.6267, 0.9906, 0.8578], ["O", 0.0881, 0.2014, 0.5779], ["Ti", 0.7153, 0.8153, 0.6752], ["N", 0.511, 0.907, 0.7812], ["N", 0.6017, 0.7996, 0.568], ["O", 0.9073, 0.4153, 0.9671], ["O", 0.3153, 0.9985, 0.6835], ["O", 0.5001, 0.5617, 0.9401], ["Ti", 0.9123, 0.0389, 0.9048], ["O", 0.7831, 0.9921, 0.9308], ["O", 0.7048, 0.6841, 0.6361], ["Ti", 0.9254, 0.0155, 0.7936], ["Sc", 0.8118, 0.898, 0.5633], ["O", 0.6116, 0.8485, 0.949], ["Ti", 0.3767, 0.1714, 0.8969], ["Sc", 0.7578, 0.3741, 0.8493], ["Ti", 0.9863, 0.9264, 0.6615], ["O", 0.101, 0.4039, 0.9085], ["O", 0.3357, 0.586, 0.5363], ["Sc", 0.59, 0.5762, 0.6706], ["O", 0.527, 0.0248, 0.7112], ["O", 0.0745, 0.0213, 0.8163], ["O", 0.2135, 0.7586, 0.5748], ["O", 0.0495, 0.3872, 0.6111], ["Sc", 0.8529, 0.7623, 0.7499], ["N", 0.9933, 0.1614, 0.9253], ["Sc", 0.3644, 0.8733, 0.9137], ["Sc", 0.6532, 0.5525, 0.9107], ["O", 0.6742, 0.659, 0.4969], ["Ti", 0.5262, 0.4754, 0.833], ["Ti", 0.3716, 0.9819, 0.7376], ["O", 0.8984, 0.4146, 0.5162], ["O", 0.4479, 0.0284, 0.5405], ["O", 0.2215, 0.1506, 0.8873], ["Sc", 0.2119, 0.0998, 0.6538], ["Ti", 0.4269, 0.449, 0.9178], ["Ti", 0.4028, 0.524, 0.5843], ["Ti", 0.6095, 0.4066, 0.5736], ["N", 0.7123, 0.1658, 0.6894], ["O", 0.6685, 0.4435, 0.7994], ["O", 0.5915, 0.1476, 0.7841], ["Sc", 0.2001, 0.5329, 0.8889], ["N", 0.8743, 0.7947, 0.6792], ["Ti", 0.6109, 0.0644, 0.6638], ["Ti", 0.0069, 0.5218, 0.8189], ["O", 0.9963, 0.9124, 0.8951], ["N", 0.3495, 0.6933, 0.8048], ["N", 0.6439, 0.3512, 0.6284], ["Ti", 0.6917, 0.576, 0.7687], ["Sc", 0.1532, 0.9859, 0.872], ["O", 0.6781, 0.4003, 0.9502], ["Sc", 0.9475, 0.7643, 0.8478], ["Sc", 0.5776, 0.9805, 0.5768], ["Sc", 0.7686, 0.793, 0.9415], ["O", 0.5441, 0.5413, 0.545], ["O", 0.0708, 0.5324, 0.703], ["O", 0.9065, 0.5273, 0.6441], ["O", 0.5628, 0.7412, 0.6862], ["Sc", 0.1701, 0.1176, 0.7768], ["O", 0.9169, 0.8621, 0.7958], ["O", 0.7666, 0.0243, 0.7821], ["N", 0.7231, 0.0488, 0.5589], ["N", 0.8427, 0.263, 0.6029], ["O", 0.0359, 0.6434, 0.5921], ["O", 0.4345, 0.1751, 0.8433], ["O", 0.2992, 0.9288, 0.8495], ["O", 0.1166, 0.1201, 0.4908], ["Sc", 0.0863, 0.2599, 0.8797], ["O", 0.9618, 0.153, 0.7656], ["O", 0.2121, 0.6706, 0.6696], ["N", 0.551, 0.1339, 0.6148], ["O", 0.0254, 0.613, 0.8779], ["N", 0.2812, 0.7069, 0.8995], ["O", 0.7973, 0.5087, 0.8829], ["O", 0.7011, 0.7209, 0.7874], ["O", 0.1301, 0.8942, 0.6588], ["N", 0.413, 0.3955, 0.7924], ["Ti", 0.9916, 0.1394, 0.7047], ["N", 0.9453, 0.3798, 0.8486], ["Sc", 0.4895, 0.7464, 0.7486], ["O", 0.3034, 0.5295, 0.7393], ["Sc", 0.0928, 0.5428, 0.6376], ["O", 0.485, 0.8213, 0.8709], ["Sc", 0.6435, 0.789, 0.8439], ["N", 0.111, 0.6708, 0.9623], ["O", 0.2438, 0.5076, 0.6038], ["Sc", 0.3022, 0.8939, 0.5605], ["O", 0.1229, 0.8031, 0.8461], ["Ti", 0.5373, 0.7754, 0.6203], ["Ti", 0.678, 0.6583, 0.555], ["N", 0.107, 0.6714, 0.5064], ["N", 0.9372, 0.2838, 0.6813], ["O", 0.2685, 0.0509, 0.5899], ["O", 0.9677, 0.4263, 0.7686], ["O", 0.3837, 0.8621, 0.9769], ["O", 0.2728, 0.2258, 0.5358], ["N", 0.4343, 0.0352, 0.909], ["Ti", 0.9563, 0.2954, 0.7978], ["Ti", 0.4477, 0.2318, 0.7806], ["N", 0.5088, 0.2982, 0.727], ["O", 0.7933, 0.2629, 0.7987], ["O", 0.9418, 0.8683, 0.603], ["O", 0.404, 0.8529, 0.6157], ["Sc", 0.6775, 0.2684, 0.7461], ["Sc", 0.6039, 0.0048, 0.9229], ["Ti", 0.452, 0.446, 0.7338], ["Ti", 0.2263, 0.807, 0.8013], ["Ti", 0.16, 0.1007, 0.5469], ["Sc", 0.3941, 0.171, 0.5794], ["O", 0.1988, 0.907, 0.9317], ["O", 0.4563, 0.4645, 0.6734], ["O", 0.7395, 0.6329, 0.9576], ["O", 0.1379, 0.4555, 0.5332], ["Sc", 0.4799, 0.3108, 0.6509], ["N", 0.575, 0.4032, 0.8787], ["Ti", 0.9827, 0.2392, 0.6252], ["N", 0.4521, 0.2856, 0.9347], ["Ti", 0.1455, 0.7608, 0.9143], ["Ti", 0.6214, 0.2796, 0.9252], ["O", 0.1487, 0.7279, 0.7597]]}, "structure_after_r2scan": {"lattice_angstrom": [[12.012, 0.0, 0.0], [0.0, 12.012, 0.0], [0.0, 0.0, 31.604]], "sites_fractional": [["In", 0.99, 0.9844, 0.4736], ["In", 0.2175, 0.225, 0.4728], ["In", 0.0165, 0.4921, 0.4773], ["In", 0.2278, 0.7435, 0.4661], ["In", 0.4578, 0.9587, 0.4777], ["In", 0.7668, 0.3007, 0.4834], ["In", 0.531, 0.5417, 0.4774], ["In", 0.786, 0.7706, 0.4739], ["P", 0.1247, 0.3688, 0.426], ["As", 0.3747, 0.1208, 0.4305], ["P", 0.1189, 0.8809, 0.4222], ["As", 0.3796, 0.6267, 0.4272], ["P", 0.6268, 0.3891, 0.4311], ["As", 0.8643, 0.1365, 0.435], ["P", 0.6246, 0.8777, 0.4333], ["As", 0.8832, 0.6186, 0.4279], ["In", 0.9969, 0.2432, 0.3809], ["In", 0.2479, 0.0035, 0.3788], ["In", 0.0016, 0.7463, 0.3788], ["In", 0.2483, 0.4983, 0.3801], ["In", 0.5073, 0.2531, 0.3828], ["In", 0.7431, 0.0061, 0.3834], ["In", 0.5104, 0.7545, 0.3807], ["In", 0.7476, 0.5046, 0.3801], ["P", 0.125, 0.125, 0.3326], ["As", 0.375, 0.375, 0.3326], ["P", 0.125, 0.625, 0.3326], ["As", 0.375, 0.875, 0.3326], ["P", 0.625, 0.125, 0.3326], ["As", 0.875, 0.375, 0.3326], ["P", 0.625, 0.625, 0.3326], ["As", 0.875, 0.875, 0.3326], ["In", 0.004, 0.0, 0.2851], ["In", 0.246, 0.25, 0.2851], ["In", 0.004, 0.5, 0.2851], ["In", 0.246, 0.75, 0.2851], ["In", 0.504, 0.0, 0.2851], ["In", 0.746, 0.25, 0.2851], ["In", 0.504, 0.5, 0.2851], ["In", 0.746, 0.75, 0.2851], ["P", 0.125, 0.375, 0.2375], ["As", 0.375, 0.125, 0.2375], ["P", 0.125, 0.875, 0.2375], ["As", 0.375, 0.625, 0.2375], ["P", 0.625, 0.375, 0.2375], ["As", 0.875, 0.125, 0.2375], ["P", 0.625, 0.875, 0.2375], ["As", 0.875, 0.625, 0.2375], ["In", 0.004, 0.25, 0.19], ["In", 0.246, 0.0, 0.19], ["In", 0.004, 0.75, 0.19], ["In", 0.246, 0.5, 0.19], ["In", 0.504, 0.25, 0.19], ["In", 0.746, 0.0, 0.19], ["In", 0.504, 0.75, 0.19], ["In", 0.746, 0.5, 0.19], ["P", 0.125, 0.125, 0.1425], ["As", 0.375, 0.375, 0.1425], ["P", 0.125, 0.625, 0.1425], ["As", 0.375, 0.875, 0.1425], ["P", 0.625, 0.125, 0.1425], ["As", 0.875, 0.375, 0.1425], ["P", 0.625, 0.625, 0.1425], ["As", 0.875, 0.875, 0.1425], ["In", 0.9998, 0.009, 0.0948], ["In", 0.2426, 0.2521, 0.091], ["In", 0.0127, 0.4885, 0.0942], ["In", 0.2558, 0.7418, 0.0951], ["In", 0.5003, 0.0025, 0.0945], ["In", 0.7459, 0.2496, 0.0933], ["In", 0.5084, 0.4948, 0.0937], ["In", 0.7476, 0.7476, 0.0958], ["P", 0.1235, 0.3711, 0.0387], ["As", 0.3533, 0.1044, 0.0428], ["P", 0.1172, 0.8678, 0.0544], ["As", 0.3895, 0.626, 0.0438], ["P", 0.6162, 0.3612, 0.0454], ["As", 0.8881, 0.14, 0.0417], ["P", 0.6406, 0.8896, 0.0507], ["As", 0.8663, 0.604, 0.0532], ["In", 0.9879, 0.2569, 0.978], ["In", 0.2446, 0.9388, 0.9984], ["In", 0.9912, 0.7403, 0.0123], ["In", 0.2249, 0.534, 0.0001], ["In", 0.502, 0.2094, 0.9992], ["In", 0.7588, 0.0114, 0.9975], ["In", 0.5171, 0.7749, 0.0032], ["In", 0.7638, 0.4695, 0.9992], ["N", 0.5657, 0.6035, 0.8567], ["O", 0.7847, 0.7533, 0.8782], ["Ti", 0.7568, 0.2931, 0.6609], ["Sc", 0.1821, 0.3261, 0.5778], ["O", 0.3654, 0.7926, 0.721], ["Sc", 0.0388, 0.7612, 0.5497], ["O", 0.9277, 0.5999, 0.8184], ["O", 0.7421, 0.505, 0.572], ["O", 0.7105, 0.2012, 0.8794], ["Sc", 0.9083, 0.4536, 0.7065], ["Ti", 0.1852, 0.5683, 0.5429], ["O", 0.1217, 0.1215, 0.7059], ["O", 0.8165, 0.5893, 0.7355], ["Sc", 0.7137, 0.0927, 0.8287], ["N", 0.6719, 0.922, 0.6337], ["Sc", 0.8624, 0.6678, 0.6211], ["O", 0.2834, 0.4554, 0.9444], ["N", 0.6292, 0.1214, 0.9635], ["O", 0.751, 0.3822, 0.711], ["O", 0.4719, 0.5882, 0.6156], ["N", 0.9113, 0.8602, 0.5106], ["Ti", 0.6137, 0.9772, 0.7525], ["O", 0.3362, 0.8483, 0.5024], ["N", 0.5601, 0.5546, 0.7341], ["Ti", 0.1833, 0.5953, 0.7196], ["O", 0.6717, 0.8389, 0.7247], ["N", 0.9468, 0.0548, 0.646], ["N", 0.6606, 0.2809, 0.5373], ["O", 0.9485, 0.949, 0.7217], ["Sc", 0.2627, 0.8151, 0.6713], ["Ti", 0.4051, 0.6576, 0.863], ["N", 0.3672, 0.4917, 0.865], ["O", 0.1259, 0.9204, 0.5461], ["O", 0.2354, 0.9225, 0.7645], ["O", 0.3272, 0.2031, 0.6344], ["Sc", 0.4524, 0.9712, 0.8386], ["Sc", 0.897, 0.4342, 0.5751], ["N", 0.4427, 0.3478, 0.5831], ["O", 0.8668, 0.8385, 0.9858], ["O", 0.8744, 0.0499, 0.8428], ["Ti", 0.298, 0.5028, 0.8055], ["O", 0.7956, 0.7273, 0.562], ["N", 0.336, 0.1146, 0.7606], ["Sc", 0.9432, 0.4741, 0.9101], ["N", 0.1577, 0.4843, 0.8258], ["O", 0.0921, 0.2123, 0.8121], ["Ti", 0.704, 0.169, 0.5754], ["O", 0.6226, 0.9655, 0.8564], ["O", 0.1033, 0.1577, 0.5959], ["Ti", 0.6968, 0.7974, 0.6667], ["N", 0.4975, 0.9029, 0.7771], ["N", 0.5655, 0.7776, 0.569], ["O", 0.9098, 0.4108, 0.9673], ["O", 0.3165, 0.9796, 0.682], ["O", 0.5033, 0.5197, 0.9475], ["Ti", 0.9049, 0.0246, 0.9006], ["O", 0.7807, 0.9751, 0.9291], ["O", 0.6916, 0.6587, 0.6316], ["Ti", 0.9246, 0.9784, 0.7874], ["Sc", 0.8328, 0.8968, 0.5672], ["O", 0.6092, 0.8289, 0.9481], ["Ti", 0.3717, 0.15, 0.8945], ["Sc", 0.7531, 0.3508, 0.8492], ["Ti", 0.9707, 0.9039, 0.6614], ["O", 0.0916, 0.3865, 0.9096], ["O", 0.3291, 0.5435, 0.5279], ["Sc", 0.581, 0.5369, 0.6648], ["O", 0.526, 0.0142, 0.7049], ["O", 0.0663, 0.9905, 0.8103], ["O", 0.1965, 0.716, 0.5693], ["O", 0.0388, 0.3632, 0.6086], ["Sc", 0.8242, 0.7635, 0.7444], ["N", 0.9836, 0.1491, 0.9215], ["Sc", 0.3571, 0.8552, 0.9144], ["Sc", 0.6497, 0.5268, 0.9134], ["O", 0.6617, 0.6547, 0.4978], ["Ti", 0.5211, 0.4567, 0.8364], ["Ti", 0.3675, 0.9655, 0.7375], ["O", 0.8939, 0.4001, 0.5121], ["O", 0.4669, 0.0291, 0.538], ["O", 0.2167, 0.1304, 0.8854], ["Sc", 0.2177, 0.0804, 0.6517], ["Ti", 0.4213, 0.4223, 0.9211], ["Ti", 0.3948, 0.49, 0.5786], ["Ti", 0.6167, 0.3978, 0.5738], ["N", 0.7065, 0.1654, 0.6882], ["O", 0.6635, 0.4296, 0.7999], ["O", 0.5883, 0.1302, 0.7805], ["Sc", 0.198, 0.5138, 0.8921], ["N", 0.8516, 0.7773, 0.6759], ["Ti", 0.6181, 0.0561, 0.6604], ["Ti", 0.006, 0.4771, 0.8126], ["O", 0.9911, 0.8991, 0.8922], ["N", 0.3368, 0.6683, 0.8099], ["N", 0.6297, 0.3769, 0.6346], ["Ti", 0.6898, 0.5565, 0.7668], ["Sc", 0.1463, 0.9598, 0.8692], ["O", 0.6839, 0.3673, 0.9508], ["Sc", 0.9483, 0.7416, 0.851], ["Sc", 0.5853, 0.958, 0.5735], ["Sc", 0.7682, 0.7738, 0.9426], ["O", 0.542, 0.5202, 0.5441], ["O", 0.0737, 0.5019, 0.7007], ["O", 0.9058, 0.5153, 0.6461], ["O", 0.5435, 0.7264, 0.6762], ["Sc", 0.1604, 0.0903, 0.7701], ["O", 0.9066, 0.825, 0.795], ["O", 0.7565, 0.9889, 0.7782], ["N", 0.7298, 0.0312, 0.5529], ["N", 0.826, 0.2598, 0.6017], ["O", 0.0072, 0.5929, 0.5815], ["O", 0.4317, 0.1508, 0.8406], ["O", 0.2928, 0.9064, 0.8461], ["O", 0.1025, 0.1074, 0.4991], ["Sc", 0.0829, 0.2431, 0.8777], ["O", 0.9471, 0.1273, 0.7618], ["O", 0.1969, 0.653, 0.6668], ["N", 0.5653, 0.1251, 0.6106], ["O", 0.0363, 0.6235, 0.8976], ["N", 0.2782, 0.6867, 0.9038], ["O", 0.7922, 0.4799, 0.8854], ["O", 0.6804, 0.702, 0.7865], ["O", 0.1224, 0.9007, 0.6574], ["N", 0.411, 0.3794, 0.7934], ["Ti", 0.9667, 0.1143, 0.7023], ["N", 0.9422, 0.3554, 0.8457], ["Sc", 0.5126, 0.7418, 0.74], ["O", 0.2983, 0.5106, 0.7422], ["Sc", 0.0864, 0.525, 0.6351], ["O", 0.4766, 0.8024, 0.8704], ["Sc", 0.6393, 0.7621, 0.8472], ["N", 0.1297, 0.6725, 0.977], ["O", 0.2358, 0.4807, 0.5995], ["Sc", 0.2838, 0.8579, 0.5624], ["O", 0.1184, 0.7837, 0.8407], ["Ti", 0.4948, 0.7391, 0.6189], ["Ti", 0.663, 0.6523, 0.5562], ["N", 0.1049, 0.643, 0.4993], ["N", 0.9277, 0.2643, 0.679], ["O", 0.2811, 0.0243, 0.5868], ["O", 0.9688, 0.3889, 0.7647], ["O", 0.3818, 0.8542, 0.9773], ["O", 0.2631, 0.2055, 0.5388], ["N", 0.4303, 0.0154, 0.9074], ["Ti", 0.9471, 0.2607, 0.7965], ["Ti", 0.4398, 0.2143, 0.7798], ["N", 0.5041, 0.287, 0.7268], ["O", 0.7844, 0.2403, 0.7977], ["O", 0.9537, 0.8244, 0.6039], ["O", 0.3645, 0.8156, 0.6187], ["Sc", 0.6721, 0.259, 0.7459], ["Sc", 0.6019, 0.9836, 0.9213], ["Ti", 0.4477, 0.4337, 0.7351], ["Ti", 0.2239, 0.7867, 0.8003], ["Ti", 0.16, 0.0716, 0.5532], ["Sc", 0.4039, 0.1583, 0.5765], ["O", 0.1927, 0.892, 0.9308], ["O", 0.4339, 0.4461, 0.675], ["O", 0.7369, 0.6133, 0.9583], ["O", 0.128, 0.4197, 0.5303], ["Sc", 0.4719, 0.2965, 0.6537], ["N", 0.5739, 0.378, 0.8792], ["Ti", 0.9618, 0.2166, 0.6247], ["N", 0.4478, 0.2607, 0.9336], ["Ti", 0.1412, 0.7339, 0.9242], ["Ti", 0.6213, 0.2543, 0.9241], ["O", 0.1484, 0.7036, 0.7563]]}, "definitions": "The barrier for holes is the channel's valence edge less the insulator's, and that for electrons is the insulator's conduction edge less the channel's. By our own rule, the glass's valence edge passes over one filled level for every 20 anions, which in oxides usually puts it 0.2 to 0.7 eV under the highest, and with nitrogen can put it further. Its conduction edge passes over up to as many empty levels that are spread over fewer than ten atoms.", "run_times": ["r²SCAN and HSE06 on the channel's crystal in our DFT code (8 atoms): 118 s on 16 vCPUs (AMD EPYC).", "melt, quench and vibrations of the glass with PET-MAD, 6 runs (106 atoms): 1,530 to 4,937 s each on 4 vCPUs (AMD EPYC).", "r²SCAN relaxation of the glass in our DFT code, 6 runs (106 atoms): 172 to 680 s each on 16 vCPUs (AMD EPYC, Intel Xeon).", "levels of the glass in our DFT code, once with HSE06 and twice with dielectric-dependent PBE0, 6 runs (106 atoms): 257 to 718 s each on 16 vCPUs (AMD EPYC, Intel Xeon).", "melt and quench of the insulator on the channel with PET-MAD, 10 runs (255 atoms): 918 to 1,456 s each on 16 vCPUs (AMD EPYC).", "r²SCAN relaxation of the stack in our DFT code, 10 runs (255 atoms): 336 to 811 s each on 16 vCPUs (AMD EPYC, Intel Xeon)."]}